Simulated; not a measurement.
{"formula": "MgZn2Ga6", "space_group": "C2/c", "property": "Bader charges", "method": {"name": "r²SCAN, with Bader's analysis of the density", "program": "our DFT code", "known_error": "In our tests on over 100 crystals, our DFT code's and VASP's mean charges of an element differed by 0.01 e in the median, and by about 0.3 e at most, in perchlorates, where our DFT code's match a calculation with all the electrons."}, "notes": ["Sites are numbered by element in the order of the structure's list, and are given only where an element's atoms differ by 0.05 e or more.", "A Bader charge is not an oxidation state: in a salt it's usually smaller, and in an alloy it also counts how the atoms share the space.", "Our own script averages the atoms' charges, and gives any maximum of the density on a bond between two like atoms of a non-metal or metalloid to those atoms.", "Electrons between the atoms, as in an electride, count as an atom's unless the density has a maximum there."], "values": {"mean_charges_e": {"Mg": 1.55, "Zn": -0.02, "Ga": -0.25}, "charges_of_unlike_sites_e": {"Ga1": -0.11, "Ga2": -0.38, "Ga3": -0.26}, "mean_basin_volumes_Å3": {"Mg": 7.5, "Zn": 16.4, "Ga": 20.3}}, "structure": {"cell": {"a": 11.269, "b": 12.065, "c": 5.422, "beta": 118.4}, "sites": [["Mg", "4e", 0, 0.144, 0.25], ["Zn", "8f", 0.2168, 0.4457, 0.355], ["Ga", "8f", 0.0195, 0.3899, 0.5282], ["Ga", "8f", 0.1249, 0.0988, 0.8725], ["Ga", "8f", 0.2324, 0.2664, 0.7238]], "relaxed_in": "r²SCAN", "starting_structure": "a calculated one from the Alexandria database"}, "ground_state": {"method": "r²SCAN", "program": "our DFT code", "energy_above_hull_meV_per_atom": 89, "magnetic_order": "none"}, "run_times": {"this_property": ["Our DFT code, r²SCAN single point with Bader charges (18 atoms, 288 k-points): 57 s on 16 vCPUs (Intel Xeon)."]}}